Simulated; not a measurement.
{"formula": "Ca2(Se2O5)(SeO3)", "space_group": "P-1", "property": "phonon spectrum", "method": {"name": "harmonic phonons by finite displacements in r²SCAN", "program": "The DFT code for the forces and phonopy 4.13 for the interpolation, with our own scripts for the force constants and sums", "known_error": "In our tests of r²SCAN on insulators without moments, the highest optical frequency at Γ, without any longitudinal shift, was typically 1.3% from the measured one (91 crystals) and the entropy at 298 K 1.2% (62), with nine in ten within about 6 and 4%, but one soft polar mode was 30% too low."}, "notes": ["The force constants are from frozen waves at 8 distinct wavevectors, on a superlattice that is at least 11 Å across.", "The LO–TO splitting is from Born charges and ε∞ found by perturbation theory with r²SCAN.", "The optical frequencies at Γ are without the shift of the longitudinal modes.", "The sums over the modes are given whether or not the crystal survives to each temperature, and leave out anharmonicity and thermal expansion.", "An instability between the calculated wavevectors could be missed, as could a weak one to a uniform strain.", "The Debye temperature is that of a Debye spectrum with the same mean frequency, and can lie far from the usual one, which rests on the sound waves.", "The dispersion's lines are in the reciprocal axes of the conventional cell, and run from Γ up to the wave that doubles the primitive cell. A point with * is interpolated, which is least sure for the lowest branches, and can make a real mode imaginary. At ζ = 0 the longitudinal modes have their shift for that direction.", "Wavevectors q are in the reciprocal axes of the conventional cell.", "The remaining notes are on the crystal's structure and ground state.", "The gap in r²SCAN is typically 20 to 30% too narrow, by our tests."], "structure": {"cell": {"a": 5.521, "b": 8.255, "c": 8.725, "alpha": 92.8, "beta": 95.91, "gamma": 97.33}, "sites": [["Ca", "2i", 0.2079, 0.3392, 0.0381], ["Ca", "2i", 0.258, 0.5442, 0.6525], ["Se", "2i", 0.225, 0.1774, 0.4207], ["Se", "2i", 0.2734, 0.9435, 0.8177], ["Se", "2i", 0.3242, 0.6899, 0.2396], ["O", "2i", 0.0054, 0.0222, 0.3112], ["O", "2i", 0.0484, 0.3147, 0.4782], ["O", "2i", 0.0484, 0.5733, 0.1788], ["O", "2i", 0.1819, 0.7547, 0.8702], ["O", "2i", 0.2486, 0.0731, 0.9628], ["O", "2i", 0.3674, 0.2668, 0.2798], ["O", "2i", 0.4114, 0.6267, 0.4159], ["O", "2i", 0.4903, 0.4178, 0.86]], "relaxed_in": "r²SCAN", "starting_structure": "a calculated one from the Materials Project"}, "values": {"has_imaginary_modes": false, "highest_frequency_cm-1": 927, "optical_frequencies_at_gamma_cm-1": [56, 60, 70, 80, 94, 102, 108, 116, 121, 127, 128, 140, 143, 150, 153, 156, 163, 170, 176, 176, 176, 188, 190, 196, 202, 208, 209, 212, 217, 219, 220, 231, 232, 237, 242, 246, 254, 258, 266, 279, 280, 316, 322, 337, 342, 362, 369, 390, 391, 403, 404, 414, 421, 425, 427, 469, 471, 480, 490, 542, 549, 685, 710, 737, 758, 775, 796, 805, 807, 822, 832, 838, 850, 895, 905], "highest_longitudinal_frequency_at_gamma_cm-1": 927, "frequencies_at_zone_boundary_cm-1": {"q = (0, 1/2, 0)": [27, 43, 48, 55, 60, 69, 80, 87, 97, 101, 118, 119, 123, 128, 137, 140, 146, 149, 162, 166, 166, 177, 180, 181, 188, 190, 196, 203, 206, 208, 216, 219, 223, 229, 229, 232, 239, 250, 252, 257, 258, 268, 273, 291, 318, 325, 334, 344, 371, 371, 393, 396, 403, 405, 416, 417, 426, 429, 472, 477, 489, 499, 546, 557, 687, 711, 739, 758, 781, 793, 805, 821, 824, 832, 850, 857, 893, 919], "q = (0, 0, 1/2)": [35, 48, 50, 51, 59, 72, 88, 92, 93, 102, 106, 119, 128, 134, 142, 144, 150, 151, 153, 160, 171, 174, 177, 181, 191, 192, 192, 194, 205, 205, 214, 221, 225, 226, 232, 238, 239, 242, 244, 257, 257, 271, 284, 292, 325, 326, 337, 342, 364, 369, 389, 396, 403, 411, 412, 420, 430, 432, 467, 474, 492, 492, 545, 570, 686, 710, 754, 758, 791, 798, 806, 814, 832, 833, 842, 852, 894, 917], "q = (0, 1/2, 1/2)": [37, 53, 53, 62, 67, 81, 83, 88, 93, 97, 100, 118, 123, 133, 135, 145, 149, 150, 154, 158, 172, 175, 179, 186, 187, 190, 193, 196, 201, 207, 216, 219, 225, 227, 232, 234, 239, 245, 246, 256, 263, 268, 280, 287, 325, 327, 336, 344, 365, 369, 393, 397, 400, 402, 417, 419, 427, 431, 472, 475, 492, 496, 531, 570, 688, 711, 751, 752, 774, 791, 811, 820, 829, 834, 842, 864, 890, 917], "q = (1/2, 1/2, 0)": [42, 58, 62, 76, 78, 93, 94, 100, 106, 111, 112, 115, 122, 124, 130, 147, 150, 150, 155, 162, 164, 166, 174, 174, 179, 184, 187, 206, 214, 215, 220, 220, 228, 230, 238, 240, 242, 246, 249, 257, 266, 272, 275, 277, 325, 329, 337, 344, 365, 365, 391, 392, 401, 409, 416, 418, 426, 432, 469, 473, 490, 490, 544, 573, 714, 732, 738, 754, 780, 806, 811, 818, 821, 827, 843, 845, 890, 904], "q = (1/2, 0, 1/2)": [47, 51, 68, 80, 80, 90, 93, 96, 103, 107, 120, 123, 127, 131, 138, 138, 139, 146, 148, 153, 161, 162, 167, 179, 183, 186, 204, 208, 211, 214, 221, 222, 225, 228, 241, 243, 243, 246, 254, 260, 263, 267, 271, 276, 318, 330, 338, 341, 364, 367, 392, 396, 402, 404, 415, 416, 434, 435, 468, 470, 488, 489, 552, 558, 721, 725, 749, 755, 782, 804, 808, 817, 825, 829, 840, 847, 890, 901], "q = (1/2, 1/2, 1/2)": [48, 58, 68, 70, 79, 87, 93, 94, 103, 104, 109, 120, 126, 135, 139, 141, 142, 145, 155, 159, 165, 167, 170, 173, 182, 186, 204, 210, 213, 215, 220, 224, 227, 227, 236, 239, 241, 244, 257, 258, 258, 263, 279, 281, 318, 333, 334, 344, 364, 368, 390, 393, 403, 409, 410, 423, 424, 436, 470, 471, 487, 491, 555, 556, 720, 721, 746, 746, 784, 794, 816, 817, 826, 826, 843, 849, 891, 903], "q = (1/2, 0, 0)": [50, 52, 70, 80, 82, 87, 93, 104, 105, 113, 114, 115, 123, 125, 134, 140, 147, 148, 155, 155, 162, 164, 167, 169, 181, 188, 192, 213, 214, 216, 218, 219, 228, 234, 234, 240, 245, 249, 249, 263, 268, 269, 272, 276, 316, 334, 338, 339, 364, 365, 391, 394, 403, 403, 411, 423, 428, 439, 469, 470, 489, 490, 545, 569, 714, 743, 745, 755, 795, 796, 811, 811, 823, 828, 840, 844, 889, 903]}, "dispersion_cm-1": {"(ζ, 0, 0)": {"ζ = 0": [0, 0, 0, 58, 60, 72, 80, 94, 102, 108, 116, 121, 127, 128, 140, 143, 151, 153, 156, 163, 170, 176, 176, 177, 190, 191, 196, 202, 208, 209, 217, 219, 220, 225, 231, 235, 242, 245, 252, 254, 258, 270, 279, 280, 322, 335, 342, 342, 365, 369, 391, 391, 403, 406, 421, 423, 425, 431, 469, 471, 490, 493, 549, 571, 710, 717, 745, 758, 796, 798, 805, 814, 824, 832, 840, 850, 895, 905], "ζ = 1/4*": [33, 39, 56, 61, 70, 75, 91, 99, 109, 110, 117, 119, 125, 134, 135, 136, 144, 151, 156, 158, 161, 167, 171, 179, 186, 190, 198, 203, 208, 213, 217, 222, 225, 229, 232, 238, 241, 246, 255, 259, 264, 271, 274, 279, 317, 335, 339, 341, 362, 368, 392, 394, 401, 407, 416, 425, 426, 433, 470, 470, 488, 492, 546, 569, 716, 725, 745, 759, 794, 797, 807, 814, 822, 832, 839, 847, 891, 904], "ζ = 1/2": [50, 52, 70, 80, 82, 87, 93, 104, 105, 113, 114, 115, 123, 125, 134, 140, 147, 148, 155, 155, 162, 164, 167, 169, 181, 188, 192, 213, 214, 216, 218, 219, 228, 234, 234, 240, 245, 249, 249, 263, 268, 269, 272, 276, 316, 334, 338, 339, 364, 365, 391, 394, 403, 403, 411, 423, 428, 439, 469, 470, 489, 490, 545, 569, 714, 743, 745, 755, 795, 796, 811, 811, 823, 828, 840, 844, 889, 903]}, "(0, ζ, 0)": {"ζ = 0": [0, 0, 0, 59, 60, 70, 80, 94, 102, 108, 116, 121, 127, 128, 140, 143, 150, 153, 157, 163, 171, 176, 176, 176, 189, 190, 198, 202, 208, 209, 216, 217, 219, 224, 231, 233, 238, 242, 253, 254, 258, 274, 279, 298, 318, 322, 337, 342, 369, 373, 391, 396, 403, 405, 415, 421, 425, 428, 469, 478, 490, 499, 549, 556, 686, 710, 740, 758, 780, 796, 805, 818, 824, 832, 850, 856, 895, 920], "ζ = 1/4*": [17, 26, 37, 53, 64, 70, 77, 91, 101, 106, 114, 119, 127, 133, 137, 139, 147, 151, 155, 167, 171, 176, 178, 180, 187, 189, 197, 202, 207, 210, 216, 218, 220, 227, 230, 233, 239, 245, 251, 255, 259, 272, 276, 295, 317, 324, 336, 343, 370, 372, 392, 397, 403, 405, 415, 419, 425, 429, 471, 477, 489, 499, 547, 557, 687, 710, 740, 758, 781, 795, 805, 820, 824, 832, 850, 857, 894, 920], "ζ = 1/2": [27, 43, 48, 55, 60, 69, 80, 87, 97, 101, 118, 119, 123, 128, 137, 140, 146, 149, 162, 166, 166, 177, 180, 181, 188, 190, 196, 203, 206, 208, 216, 219, 223, 229, 229, 232, 239, 250, 252, 257, 258, 268, 273, 291, 318, 325, 334, 344, 371, 371, 393, 396, 403, 405, 416, 417, 426, 429, 472, 477, 489, 499, 546, 557, 687, 711, 739, 758, 781, 793, 805, 821, 824, 832, 850, 857, 893, 919]}, "(0, 0, ζ)": {"ζ = 0": [0, 0, 0, 56, 60, 71, 80, 95, 102, 108, 117, 121, 127, 129, 140, 143, 151, 153, 158, 163, 170, 176, 176, 176, 190, 192, 196, 202, 208, 209, 214, 217, 219, 224, 231, 234, 241, 242, 254, 258, 258, 273, 279, 285, 322, 327, 337, 342, 362, 369, 391, 393, 403, 406, 414, 421, 425, 439, 469, 472, 490, 495, 549, 570, 687, 710, 756, 758, 792, 796, 805, 813, 832, 833, 844, 850, 895, 917], "ζ = 1/4*": [22, 28, 42, 58, 59, 67, 80, 93, 98, 104, 115, 121, 127, 136, 137, 143, 150, 152, 159, 160, 168, 173, 178, 179, 189, 193, 197, 199, 202, 207, 214, 218, 221, 226, 233, 236, 239, 240, 252, 255, 258, 272, 283, 289, 323, 327, 337, 342, 363, 369, 390, 395, 403, 408, 414, 421, 426, 437, 468, 473, 490, 494, 547, 570, 686, 710, 755, 758, 791, 797, 806, 813, 832, 833, 843, 851, 894, 917], "ζ = 1/2": [35, 48, 50, 51, 59, 72, 88, 92, 93, 102, 106, 119, 128, 134, 142, 144, 150, 151, 153, 160, 171, 174, 177, 181, 191, 192, 192, 194, 205, 205, 214, 221, 225, 226, 232, 238, 239, 242, 244, 257, 257, 271, 284, 292, 325, 326, 337, 342, 364, 369, 389, 396, 403, 411, 412, 420, 430, 432, 467, 474, 492, 492, 545, 570, 686, 710, 754, 758, 791, 798, 806, 814, 832, 833, 842, 852, 894, 917]}}, "density_of_states": {"bin_width_cm-1": 50, "percent_of_modes": [2, 8, 12, 12, 14, 8, 5, 5, 8, 5, 1, 1, 0, 0, 3, 4, 7, 2, 1]}, "mean_frequency_cm-1": 348, "mean_frequency_by_element_cm-1": {"Ca": 210, "Se": 251, "O": 418}, "debye_temperature_of_the_mean_frequency_K": 667, "widest_gap_cm-1": 87, "branch_groups": [{"branches": 44, "range_cm-1": [0, 303], "kinetic_energy_percent": {"O": 44, "Se": 30, "Ca": 26}}, {"branches": 4, "range_cm-1": [314, 345], "kinetic_energy_percent": {"O": 83, "Se": 10}}, {"branches": 2, "range_cm-1": [361, 374], "kinetic_energy_percent": {"O": 87, "Se": 12}}, {"branches": 8, "range_cm-1": [389, 440], "kinetic_energy_percent": {"O": 82, "Se": 16}}, {"branches": 4, "range_cm-1": [467, 503], "kinetic_energy_percent": {"O": 85, "Se": 14}}, {"branches": 2, "range_cm-1": [531, 598], "kinetic_energy_percent": {"O": 87, "Se": 12}}, {"branches": 12, "range_cm-1": [685, 866], "kinetic_energy_percent": {"O": 84, "Se": 16}}, {"branches": 1, "range_cm-1": [889, 895], "kinetic_energy_percent": {"O": 86, "Se": 14}}, {"branches": 1, "range_cm-1": [901, 927], "kinetic_energy_percent": {"O": 85, "Se": 14}}], "zero_point_energy_meV_per_atom": 64.7, "vibrational_free_energy_meV_per_atom": {"50 K": 64, "100 K": 62, "200 K": 51, "298 K": 32, "600 K": -64, "1000 K": -245}, "vibrational_entropy_J_per_K_mol_atoms": {"50 K": 2.0, "100 K": 6.5, "200 K": 15.3, "298 K": 22.3, "600 K": 37.3, "1000 K": 49.4}, "isochoric_heat_capacity_J_per_K_mol_atoms": {"50 K": 3.9, "100 K": 9.4, "200 K": 15.9, "298 K": 19.3, "600 K": 23.0, "1000 K": 24.2}, "isochoric_specific_heat_at_298_K_J_per_g_K": 0.562, "mean_on_site_force_constant_N_per_m": {"Ca": 117, "Se": 551, "O": 226}, "rms_displacement_along_one_axis_at_298_K_Å": {"Ca": 0.097, "Se": 0.103, "O": 0.121}, "rms_displacement_along_one_axis_at_0_K_Å": {"Ca": 0.049, "Se": 0.042, "O": 0.065}, "rms_displacement_by_axis_at_298_K_Å": {"Ca": {"a": 0.093, "b": 0.105, "c": 0.092}, "Se": {"a": 0.101, "b": 0.094, "c": 0.112}, "O": {"a": 0.121, "b": 0.12, "c": 0.123}}}, "ground_state": {"method": "r²SCAN", "program": "dft", "energy_above_hull_meV_per_atom": 0, "magnetic_order": "none"}, "notes_on_the_results": {"notes": ["The zone's boundary is listed only where a wave doubles the cell. The softest mode there has 54% of its kinetic energy on Se, 27% on O and 19% on Ca."]}, "run_times": {"this_property": ["r²SCAN single point, 352 runs: from 10 s (26 atoms, 32 k-points) to 69 s (52 atoms, 16 k-points) on 16 vCPUs (AMD EPYC), summing to 2.2 h.", "r²SCAN DFPT permittivity and Born charges with their ground state (26 atoms, 24 k-points, further k-points of its own for the field's response): 26 s on 16 vCPUs (AMD EPYC).", "phonopy, phonon spectrum and thermal properties from given force constants (26 atoms): 38 s on 4 vCPUs (Intel Xeon).", "phonopy, phonon density of states from given force constants (26 atoms): 11 s on 4 vCPUs (Intel Xeon).", "phonopy, phonon dispersion from given force constants (26 atoms): 2 s on 4 vCPUs (Intel Xeon).", "Together these used 35 vCPU-hours."]}}